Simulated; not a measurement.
{"material": "amorphous SiO₂/largely crystalline HfO₂ with an oxide layer of 50% Sc and 50% Te", "family": "dipole layers between amorphous silica and largely crystalline hafnia", "design": {"dopant": "Sc", "codopant": "Te", "share": 50}, "added_cations_1e14_per_cm2": {"Sc": 3.63, "Te": 3.63}, "method": "Learned potentials made this structure. NEP89 quenched the two films, and PET-MAD relaxed them, and then, with every mass set to 25 u, melted the middle of the stack at 5000 K, held it at 3200 K for 4.5 ps, cooled it to 1400 K in 9 ps and then to 100 K, and relaxed it. r²SCAN at 500 eV (PAW, Γ point, dipole correction) then relaxed it for up to 12 steps, towards 0.12 eV/Å. Atoms tagged 0 stayed where the potentials put them, and those tagged 2 moved as one body. The undoped stacks' and crystalline oxides' values were calculated beforehand in the DFT code, with the same PAW files. A threshold shift is the vacuum step of a blank, which is the same stack with a layer of HfO₂, less this stack's.", "check_against_measurements": "This method missed its check: for six elements, differences between mean shifts were 0.32 V off, where 0.25 was allowed and predicting no change gives 0.44. That supports a large change's direction, and not its size. The other quantities are unchecked. Measured with Sc alone, in other stacks: −0.05 V for a whole film of its oxide, with fixed charge taken out (Adachi et al., ECS Transactions 11(4), 157, 2007). No measured shift was compared for Te.", "limits": "There is no silicon channel, gate metal or fixed charge, and the layer was put at the interface by hand. The potentials have no explicit long-range electrostatics. PET-MAD's energies favour large dipoles more than r²SCAN's do, so it probably exaggerates differences between layers. The slab's free faces can set its gap. The melt's height is fixed by an assumed volume for each oxide, which the added thickness mostly repeats.", "note": "This is one small glass. Its step scatters from glass to glass by 0.6 to 1.2 V, depending on the layer, so only the mean of many is a prediction. A state's shares are as the DFT code divides it among the atoms, and another division would give other shares.", "zero_of_the_shifts": "The blank only adds HfO₂ to HfO₂, which should shift nothing, yet its vacuum step lies 0.26 ± 0.05 V from that of the stack with no layer, for an unknown cause. So the zero of these shifts is unsure by about that much, and those from the blank were mostly more negative than the measured ones.", "threshold_shift_of_all_cells_V": {"mean": -0.511, "standard_error": 0.065, "cells": 126, "mean_from_the_stack_with_no_layer": -0.248}, "r2SCAN": {"vacuum_step_hafnia_less_silica_eV": 0.7, "slab_gap_eV": 2.359, "highest_filled_state_shares": {"O": 0.95, "Si": 0.0, "Hf": 0.05, "Te": 0.0, "Sc": 0.0}, "lowest_empty_state_shares": {"O": 0.42, "Si": 0.02, "Hf": 0.01, "Te": 0.55, "Sc": 0.0}, "threshold_shift_V": -1.669, "largest_force_left_eV_per_angstrom": 0.075, "dopants": {"Sc": {"effective_coordination_number": 4.17, "oxygen_bond_angstrom": 2.035, "share_of_its_oxygens_on_Si": 0.12, "share_of_its_oxygens_on_Hf": 0.82}, "Te": {"effective_coordination_number": 3.04, "oxygen_bond_angstrom": 1.888, "share_of_its_oxygens_on_Si": 0.31, "share_of_its_oxygens_on_Hf": 0.62}}, "Si_O_Si_bridges": 43, "oxygens_on_one_Si": 10, "O_O_bonds": 0}, "structure_from_the_learned_potentials": {"cell_angstrom": [10.5, 10.5, 30.0], "elements": "O O O Si O O Si O O Si Si Si O O Si Si O Si O Si O Si Si Si O O Si O Si O O O Si Si O O Si O O Si O O Si O O O O O O O O O O Si O Si Si O O Si O O O O O O O O Si O O O O Hf Hf O O O O O O O O Hf Hf O O Hf O O O Hf O O O O Hf Hf O O O O Hf O Hf O O O Hf O Hf Hf O O O O O Hf Hf Hf O O O Hf Hf O O Hf O Hf O O O Hf O Hf O O O O Hf O Hf O O O Te O Te O Te O O O O Sc Sc Sc Te O O O O Sc O O", "tags": "0110111100111100010000100000110111010111101111010000110011100111100010102121122122212112121111111122221112222122121112211221221112222211211222111111111111111111111111", "positions_angstrom": [[9.99, 1.163, 5.609], [7.355, 0.7, 11.554], [7.654, 7.142, 15.233], [6.334, 0.602, 7.399], [10.316, 8.53, 9.657], [9.772, 5.655, 10.709], [9.402, 4.131, 10.988], [9.602, 9.947, 12.022], [8.33, 4.993, 8.102], [7.31, 4.896, 9.366], [10.454, 1.672, 9.472], [4.331, 8.815, 10.005], [7.939, 8.688, 10.523], [10.348, 2.922, 10.492], [10.016, 8.405, 7.99], [2.273, 7.023, 7.219], [2.165, 5.665, 6.321], [7.424, 7.353, 11.336], [5.89, 4.426, 8.685], [10.462, 2.546, 6.398], [2.137, 4.033, 8.391], [7.879, 7.685, 6.176], [4.453, 2.774, 10.855], [8.198, 4.75, 6.485], [9.816, 9.944, 7.489], [5.176, 10.099, 6.847], [4.969, 8.501, 7.069], [7.59, 0.715, 6.381], [8.276, 0.115, 12.747], [7.094, 6.258, 10.207], [8.616, 7.689, 7.614], [5.194, 3.328, 12.171], [2.459, 0.387, 10.792], [8.212, 8.036, 13.999], [2.608, 6.528, 8.744], [7.918, 3.808, 10.398], [9.007, 10.452, 6.164], [5.561, 1.85, 10.107], [3.893, 4.096, 10.115], [6.367, 0.463, 10.271], [6.539, 4.913, 13.712], [3.49, 7.952, 6.625], [4.52, 7.299, 12.465], [8.473, 7.183, 12.594], [9.299, 0.545, 9.743], [4.506, 1.741, 16.796], [8.546, 9.016, 5.412], [2.025, 10.096, 12.114], [6.987, 0.029, 8.764], [0.841, 7.789, 7.268], [8.214, 6.169, 5.642], [1.482, 3.083, 6.038], [3.817, 7.644, 11.019], [5.058, 4.47, 13.311], [6.249, 7.796, 6.331], [5.566, 3.624, 7.286], [2.659, 5.025, 9.568], [6.086, 7.536, 12.198], [1.288, 0.911, 9.843], [2.477, 4.132, 6.806], [10.492, 2.224, 7.981], [8.707, 1.357, 13.713], [5.411, 9.758, 10.761], [3.122, 9.835, 9.72], [4.19, 5.763, 12.868], [5.664, 2.043, 7.599], [4.088, 3.887, 6.658], [4.992, 8.235, 8.658], [9.294, 9.599, 10.458], [6.736, 4.058, 6.238], [1.853, 5.368, 10.892], [9.41, 3.754, 6.055], [3.561, 0.386, 22.574], [7.974, 0.344, 19.55], [2.148, 5.643, 23.059], [7.69, 2.042, 21.004], [7.561, 9.101, 20.918], [8.769, 2.144, 24.538], [8.771, 9.14, 24.54], [4.775, 2.337, 20.576], [1.033, 0.394, 22.774], [6.284, 3.895, 22.774], [0.711, 9.144, 24.586], [4.834, 5.624, 18.238], [10.065, 0.393, 24.166], [7.408, 5.641, 20.999], [2.438, 9.421, 20.885], [2.149, 9.143, 23.059], [5.579, 5.309, 16.415], [8.77, 5.645, 24.541], [1.13, 7.455, 13.082], [7.917, 3.826, 20.188], [9.74, 4.252, 19.485], [6.328, 4.193, 18.97], [4.841, 6.118, 20.254], [4.868, 8.65, 20.481], [1.293, 0.418, 19.614], [6.545, 7.372, 20.279], [8.812, 7.388, 22.581], [3.519, 9.141, 24.532], [8.813, 0.388, 22.583], [0.711, 2.144, 24.587], [2.307, 9.163, 13.876], [2.376, 5.51, 20.958], [7.229, 4.875, 15.591], [6.285, 0.396, 22.773], [3.56, 3.89, 22.576], [1.032, 3.893, 22.771], [4.813, 7.393, 24.16], [2.547, 0.156, 15.097], [7.401, 9.144, 23.066], [2.147, 2.144, 23.058], [8.631, 7.313, 19.352], [5.959, 2.143, 24.587], [6.725, 2.842, 15.646], [1.645, 9.588, 18.027], [8.019, 9.623, 17.91], [4.812, 0.392, 24.159], [10.065, 3.892, 24.165], [3.201, 3.668, 20.49], [1.112, 1.634, 18.057], [1.034, 7.392, 22.773], [6.286, 7.395, 22.775], [5.533, 2.306, 18.678], [4.813, 3.893, 24.16], [5.959, 5.643, 24.588], [3.414, 0.652, 18.98], [3.123, 7.373, 20.387], [8.57, 5.305, 17.127], [7.399, 2.144, 23.065], [3.518, 2.141, 24.529], [3.52, 5.644, 24.53], [0.712, 5.642, 24.585], [10.065, 7.392, 24.165], [3.821, 3.844, 18.596], [8.144, 7.746, 17.49], [3.562, 7.389, 22.574], [5.962, 0.392, 19.394], [7.648, 2.121, 18.553], [8.81, 3.892, 22.583], [7.4, 5.644, 23.067], [5.959, 9.145, 24.587], [4.349, 0.096, 20.602], [10.067, 7.615, 16.789], [0.986, 7.538, 19.821], [6.303, 7.166, 18.272], [5.181, 1.99, 15.056], [9.254, 3.712, 15.185], [0.256, 6.988, 15.029], [4.253, 3.602, 14.507], [10.041, 2.726, 13.876], [4.045, 8.349, 13.576], [9.957, 10.172, 20.012], [1.807, 7.892, 15.558], [0.959, 5.446, 17.378], [9.778, 8.164, 20.658], [2.514, 0.628, 17.074], [1.369, 7.601, 17.878], [10.124, 4.175, 17.628], [3.29, 1.711, 11.238], [2.005, 2.114, 20.863], [3.264, 6.966, 18.366], [9.72, 8.518, 14.44], [0.74, 6.869, 11.223], [7.524, 9.492, 13.646], [9.372, 3.963, 12.627]]}, "structure_after_r2SCAN": {"cell_angstrom": [10.5, 10.5, 30.0], "elements": "O O O Si O O Si O O Si Si Si O O Si Si O Si O Si O Si Si Si O O Si O Si O O O Si Si O O Si O O Si O O Si O O O O O O O O O O Si O Si Si O O Si O O O O O O O O Si O O O O Hf Hf O O O O O O O O Hf Hf O O Hf O O O Hf O O O O Hf Hf O O O O Hf O Hf O O O Hf O Hf Hf O O O O O Hf Hf Hf O O O Hf Hf O O Hf O Hf O O O Hf O Hf O O O O Hf O Hf O O O Te O Te O Te O O O O Sc Sc Sc Te O O O O Sc O O", "tags": "0110111100111100010000100000110111010111101111010000110011100111100010102121122122212112121111111122221112222122121112211221221112222211211222111111111111111111111111", "positions_angstrom": [[9.99, 1.163, 5.609], [7.359, 0.675, 11.559], [7.791, 7.128, 15.212], [6.334, 0.602, 7.399], [10.314, 8.546, 9.641], [9.786, 5.644, 10.69], [9.408, 4.127, 10.98], [9.628, 9.973, 12.003], [8.33, 4.993, 8.102], [7.31, 4.896, 9.366], [10.462, 1.666, 9.477], [4.344, 8.795, 10.026], [7.952, 8.693, 10.515], [10.364, 2.929, 10.471], [10.016, 8.405, 7.99], [2.273, 7.023, 7.219], [2.165, 5.665, 6.321], [7.478, 7.346, 11.34], [5.89, 4.426, 8.685], [10.462, 2.546, 6.398], [2.137, 4.033, 8.391], [7.879, 7.685, 6.176], [4.45, 2.768, 10.869], [8.198, 4.75, 6.485], [9.816, 9.944, 7.489], [5.176, 10.099, 6.847], [4.969, 8.501, 7.069], [7.59, 0.715, 6.381], [8.3, 0.114, 12.749], [7.122, 6.264, 10.196], [8.616, 7.689, 7.614], [5.167, 3.33, 12.188], [2.453, 0.355, 10.809], [8.354, 8.034, 14.0], [2.608, 6.528, 8.744], [7.923, 3.8, 10.379], [9.007, 10.452, 6.164], [5.575, 1.856, 10.123], [3.895, 4.08, 10.102], [6.368, 0.462, 10.281], [6.628, 4.855, 13.722], [3.49, 7.952, 6.625], [4.582, 7.285, 12.493], [8.577, 7.209, 12.561], [9.285, 0.561, 9.727], [4.623, 1.741, 16.845], [8.546, 9.016, 5.412], [2.038, 10.078, 12.14], [6.987, 0.029, 8.764], [0.841, 7.789, 7.268], [8.214, 6.169, 5.642], [1.482, 3.083, 6.038], [3.885, 7.604, 11.032], [5.128, 4.454, 13.358], [6.249, 7.796, 6.331], [5.566, 3.624, 7.286], [2.66, 5.022, 9.579], [6.152, 7.504, 12.218], [1.275, 0.871, 9.852], [2.477, 4.132, 6.806], [10.492, 2.224, 7.981], [8.684, 1.376, 13.699], [5.417, 9.754, 10.763], [3.115, 9.792, 9.741], [4.261, 5.757, 12.932], [5.664, 2.043, 7.599], [4.088, 3.887, 6.658], [4.992, 8.235, 8.658], [9.296, 9.615, 10.45], [6.736, 4.058, 6.238], [1.871, 5.368, 10.905], [9.41, 3.754, 6.055], [3.756, 0.39, 22.66], [8.155, 0.381, 19.675], [2.343, 5.646, 23.145], [7.874, 2.056, 21.079], [7.765, 9.105, 20.999], [8.964, 2.148, 24.625], [8.966, 9.144, 24.626], [4.958, 2.344, 20.644], [1.228, 0.397, 22.86], [6.479, 3.898, 22.86], [0.906, 9.147, 24.672], [5.0, 5.639, 18.327], [10.26, 0.396, 24.252], [7.587, 5.647, 21.071], [2.627, 9.442, 20.95], [2.344, 9.146, 23.146], [5.682, 5.408, 16.445], [8.965, 5.648, 24.627], [1.231, 7.408, 13.098], [8.07, 3.841, 20.254], [9.866, 4.296, 19.473], [6.496, 4.205, 19.015], [5.02, 6.123, 20.332], [5.052, 8.659, 20.565], [1.478, 0.43, 19.702], [6.718, 7.385, 20.384], [9.007, 7.391, 22.668], [3.714, 9.144, 24.618], [9.008, 0.392, 22.669], [0.906, 2.147, 24.673], [2.369, 9.142, 13.925], [2.561, 5.521, 21.036], [7.313, 4.958, 15.622], [6.48, 0.399, 22.86], [3.755, 3.894, 22.662], [1.227, 3.896, 22.857], [5.008, 7.396, 24.247], [2.628, 0.12, 15.136], [7.596, 9.147, 23.153], [2.342, 2.147, 23.145], [8.82, 7.336, 19.429], [6.154, 2.147, 24.673], [6.827, 2.908, 15.816], [1.828, 9.582, 18.103], [8.181, 9.657, 18.009], [5.007, 0.395, 24.246], [10.26, 3.896, 24.251], [3.39, 3.683, 20.585], [1.28, 1.622, 18.131], [1.229, 7.396, 22.859], [6.481, 7.398, 22.862], [5.695, 2.304, 18.755], [5.008, 3.896, 24.246], [6.154, 5.646, 24.674], [3.599, 0.66, 19.042], [3.3, 7.384, 20.483], [8.695, 5.332, 17.137], [7.594, 2.148, 23.152], [3.713, 2.144, 24.616], [3.714, 5.648, 24.617], [0.907, 5.645, 24.672], [10.26, 7.396, 24.251], [3.995, 3.857, 18.677], [8.286, 7.794, 17.615], [3.757, 7.392, 22.66], [6.143, 0.403, 19.478], [7.822, 2.139, 18.634], [9.005, 3.895, 22.669], [7.595, 5.647, 23.154], [6.154, 9.149, 24.673], [4.523, 0.107, 20.686], [10.201, 7.694, 16.838], [1.162, 7.564, 19.898], [6.471, 7.184, 18.365], [5.357, 2.014, 15.156], [9.314, 3.746, 15.162], [0.345, 6.979, 15.157], [4.389, 3.587, 14.585], [10.028, 2.721, 13.869], [4.118, 8.369, 13.57], [10.141, 10.182, 20.094], [1.928, 7.868, 15.583], [1.034, 5.49, 17.362], [9.953, 8.19, 20.77], [2.664, 0.619, 17.148], [1.539, 7.608, 17.973], [10.223, 4.202, 17.634], [3.29, 1.689, 11.21], [2.198, 2.117, 20.933], [3.422, 6.96, 18.452], [9.859, 8.506, 14.443], [0.743, 6.866, 11.301], [7.614, 9.465, 13.658], [9.372, 3.93, 12.603]]}, "run_times": ["melt and quench of 2 cells with the learned potential PET-MAD, 64 runs (166 atoms): 2,055 to 4,814 s each on 4 vCPUs (AMD EPYC, Intel Xeon).", "r²SCAN relaxation, 128 runs (166 atoms): 116 to 928 s each on 16 vCPUs (AMD EPYC, Intel Xeon).", "HSE06 single point, 4 runs (166 atoms): 445 to 542 s each on 16 vCPUs (AMD EPYC)."]}